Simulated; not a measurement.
{"formula": "Bi3SbTe6", "space_group": "R-3m", "property": "orbital make-up of the electronic states", "method": {"name": "r²SCAN+rVV10, with Löwdin's projections of the states", "program": "our DFT code", "known_error": "In our tests on 61 crystals, our DFT code and VASP agreed within 0.05 eV on a centre and 1 point on a share nine times in ten, but another choice of orbitals often changes a share by 10 to 60% of itself, and typically moves a centre by 0.1 eV, or by 0.3 for an early metal's d and 0.7 for a metal's p."}, "notes": ["Our DFT code projects the states on free atoms' orbitals, made orthogonal by Löwdin's method, and our own script averages over energy, so counts and shares are approximate.", "A shell's centre is the mean energy of the middle 80% of its filled states, over all its element's atoms, and its marks are the means around their 10% and 90% points. Its count includes its share of the bonds, so a formally empty shell has one too.", "Energies are from the valence-band top, and states are counted down to −17 eV. A shell may have gaps between its marks, so its centre is a mean and needn't be a level. Weight in a distant band can pull a mark far out, and the centre too.", "The shares of the highest filled and the lowest empty state are means over any states that are degenerate with them. Those within 0.3 eV can differ, since a flatter band nearby can outweigh that state.", "The rest of the states lies in shells that aren't named, such as most elements' outer s, or in no orbital, as between the atoms.", "These states are calculated without spin–orbit coupling, which would split Bi 6p, Sb 5p and Te 5p, and could mix or swap the make-up of the band edges.", "The remaining notes are on the crystal's structure and ground state.", "The ground state's band edges weren't searched for again with spin–orbit coupling, so its gap with that may be too wide. The ground state's two gaps alone don't show whether spin–orbit coupling has inverted the bands.", "Without spin–orbit coupling, the gap in r²SCAN+rVV10 of a compound of Pb, Bi or Po can be far wider than the real one, as it is in PbTe and Bi₂Te₃.", "With spin–orbit coupling a gap in r²SCAN+rVV10 is usually too narrow, unless the bands are inverted, so it needn't be nearer the real one than the gap without."], "structure": {"cell": {"a": 8.737, "c": 31.327}, "sites": [["Bi", "18h", 0.1659, 0.8341, 0.7316], ["Sb", "6c", 0, 0, 0.3972], ["Te", "3a", 0, 0, 0], ["Te", "6c", 0, 0, 0.2126], ["Te", "9e", 0.5, 0, 0], ["Te", "18h", 0.162, 0.838, 0.5481]], "relaxed_in": "r²SCAN+rVV10", "starting_structure": "an ordered model of a disordered alloy, made by putting other elements into a structure from the Materials Project or the Crystallography Open Database and relaxing it with the learned potential PET-OMat"}, "values": {"filled_shells": {"Bi 6s": {"electrons_per_atom": 2.0, "centre_eV": -11.0, "lower_mark_eV": -13.0, "upper_mark_eV": -4.9}, "Bi 6p": {"electrons_per_atom": 2.6, "centre_eV": null, "lower_mark_eV": null, "upper_mark_eV": -1.9}, "Sb 5s": {"electrons_per_atom": 1.9, "centre_eV": -8.91, "lower_mark_eV": -12.1, "upper_mark_eV": -2.2}, "Sb 5p": {"electrons_per_atom": 2.7, "centre_eV": null, "lower_mark_eV": null, "upper_mark_eV": -1.9}, "Te 5s": {"electrons_per_atom": 1.9, "centre_eV": -10.96, "lower_mark_eV": -12.7, "upper_mark_eV": -7.5}, "Te 5p": {"electrons_per_atom": 4.3, "centre_eV": -2.46, "lower_mark_eV": -5.2, "upper_mark_eV": -0.8}}, "shares_within_0.3_eV_of_the_valence_band_top_percent": {"Te 5p": 76, "Bi 6p": 6, "Sb 5s": 5, "Bi 6s": 5, "Sb 5p": 3, "Te 5s": 2, "the rest": 2}, "shares_within_0.3_eV_of_the_conduction_band_bottom_percent": {"Bi 6p": 44, "Te 5p": 20, "Sb 5p": 20, "Te 5s": 11, "Bi 6s": 1, "Sb 5s": 1, "the rest": 4}, "shares_of_the_highest_filled_state_percent": {"Te 5p": 80, "Sb 5s": 8, "Bi 6s": 7, "Bi 6p": 1, "Te 5s": 1, "the rest": 4}, "shares_of_the_lowest_empty_state_percent": {"Bi 6p": 53, "Te 5s": 21, "Sb 5p": 17, "Te 5p": 4, "the rest": 4}}, "ground_state": {"method": "r²SCAN+rVV10", "program": "our DFT code", "energy_above_hull_meV_per_atom": 0, "magnetic_order": "none"}, "notes_on_the_results": {"notes": ["Part of Bi 6p lies far down, among the s bands, which pull its lower mark down to −9.2 eV, and can pull its centre too, which comes out at −3.75 eV, so neither is given as a value.", "Part of Sb 5p lies far down, among the s bands, which pull its lower mark down to −9.1 eV, and can pull its centre too, which comes out at −3.81 eV, so neither is given as a value."]}, "run_times": {"this_property": ["Our DFT code, r²SCAN+rVV10 single point with density of states (20 atoms, 4×4×4 k-mesh, 8×8×8 k-mesh for the density of states): 74 s on 16 vCPUs (Intel Xeon)."]}}